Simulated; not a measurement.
{"formula": "C8H7BrO2Ru", "space_group": "P-1", "property": "spin–orbit splittings at the band edges", "method": {"name": "r²SCAN with spin–orbit coupling", "program": "dft", "known_error": "In our tests on 11 semiconductors with no atom heavier than tellurium, r²SCAN's split-off energies were typically 5% under the measured ones (in Carrier and Wei, arXiv:cond-mat/0403409), while its gaps are usually too narrow, and its spin splittings have had only one test against measurement (Sakano et al., arXiv:1205.3005)."}, "notes": ["The bands, and so the gap, were made self-consistent with spin–orbit coupling, with no atom moved.", "The crystal has an inversion, which with time reversal keeps every level twofold, so no band's spins are split.", "Coordinates of k are in the reciprocal axes of the conventional cell.", "The remaining notes are on the crystal's structure and ground state.", "In a crystal of molecules, the gap in r²SCAN+rVV10 was typically 35 to 45% narrower than by G₀W₀ in our tests."], "values": {"r²SCAN_gap_without_the_coupling_eV": 2.76, "r²SCAN_gap_with_the_coupling_eV": 2.74, "valence_top_at": "zone-boundary point k = (0.5, 0, −0.5)", "conduction_bottom_at": "zone-boundary point k = (0, 0, 0.5)", "valence_spin_splitting_meV": 0, "valence_spin_splitting_coefficient_α_eV_Å": 0, "conduction_spin_splitting_meV": 0, "conduction_spin_splitting_coefficient_α_eV_Å": 0}, "structure": {"cell": {"a": 6.656, "b": 7.421, "c": 9.569, "alpha": 91.97, "beta": 94.63, "gamma": 110.07}, "sites": [["Ru", "2i", 0.0247, 0.2212, 0.224], ["H", "2i", 0.1869, 0.9099, 0.4776], ["H", "2i", 0.1434, 0.8024, 0.3036], ["H", "2i", 0.2642, 0.2777, 0.5114], ["H", "2i", 0.3392, 0.0703, 0.0943], ["H", "2i", 0.3517, 0.5779, 0.3426], ["H", "2i", 0.4068, 0.8947, 0.3898], ["H", "2i", 0.3931, 0.4462, 0.0859], ["C", "2i", 0.1008, 0.7331, 0.9458], ["C", "2i", 0.1323, 0.6621, 0.6773], ["C", "2i", 0.2522, 0.9171, 0.3763], ["C", "2i", 0.2884, 0.109, 0.3214], ["C", "2i", 0.2907, 0.2738, 0.4015], ["C", "2i", 0.3284, 0.1624, 0.1808], ["C", "2i", 0.3338, 0.4316, 0.3121], ["C", "2i", 0.3596, 0.362, 0.1765], ["O", "2i", 0.1767, 0.6982, 0.0489], ["O", "2i", 0.2077, 0.5759, 0.6099], ["Br", "2i", 0.2535, 0.1185, 0.7865]], "relaxed_in": "r²SCAN+rVV10", "starting_structure": "a measured one from the Crystallography Open Database"}, "ground_state": {"method": "r²SCAN+rVV10", "program": "dft", "energy_above_hull_meV_per_atom": 176, "magnetic_order": "none"}, "notes_on_the_results": {"notes": ["Without the coupling, neither edge is a threefold level that lies clear of the other bands, so no split-off energy is given.", "The remaining notes are on the crystal's structure and ground state.", "Its volume ends 9% smaller than in the measured structure from which it began. The calculation leaves out thermal and zero-point expansion."]}, "run_times": {"this_property": ["r²SCAN single point, 2 runs (38 atoms): 11 s (24 k-points) and 22 s (100 k-points) on 16 vCPUs (Intel Xeon).", "r²SCAN single point with band energies, 2 runs (38 atoms, 24 k-points): 14 s (bands at 45 k-points) and 40 s (bands at 110 k-points) on 16 vCPUs (Intel Xeon).", "r²SCAN+SOC single point with band energies (38 atoms, 24 k-points, with a search for the band edges over many further k-points): 18 s on 16 vCPUs (AMD EPYC).", "Together these used 28 vCPU-minutes."]}}